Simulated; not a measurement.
{"formula": "KTi(CO3)(PO4)", "space_group": "P2_1", "property": "band gap", "method": {"name": "HSE06, without phonons or spin–orbit coupling, but for the values that name the coupling", "program": "dft"}, "notes": ["HSE06's band edges were sought on its k-mesh, at points where the ground state's bands lie at or near their edges, and where its own levels pointed to a narrower gap. So a place that symmetry doesn't fix is usually taken from those bands, and is only rough.", "Coordinates of k are in the reciprocal axes of the conventional cell."], "structure": {"cell": {"a": 5.252, "b": 6.339, "c": 9.322, "beta": 98.36}, "sites": [["K", "2a", 0.0865, 0, 0.146], ["Ti", "2a", 0.2694, 0.8937, 0.6596], ["C", "2a", 0.4694, 0.8884, 0.9114], ["P", "2a", 0.2903, 0.3903, 0.5604], ["O", "2a", 0.0802, 0.3867, 0.4281], ["O", "2a", 0.2162, 0.8882, 0.8651], ["O", "2a", 0.2617, 0.5833, 0.6544], ["O", "2a", 0.2658, 0.1967, 0.6555], ["O", "2a", 0.4024, 0.3791, 0.1991], ["O", "2a", 0.4367, 0.3979, 0.9605], ["O", "2a", 0.4461, 0.8915, 0.4926]], "relaxed_in": "r²SCAN", "starting_structure": "a calculated one from the Alexandria database"}, "values": {"band_gap_eV": 4.65, "gap_type": "indirect", "valence_top_at": "zone-boundary point k = (0.5, 0, 0)", "conduction_bottom_at": "near k = (0.5, 0.25, −0.5)", "least_direct_gap_eV": 4.7, "least_direct_gap_at": "zone-boundary point k = (0.5, 0, 0)", "band_gap_with_spin_orbit_eV": 4.65}, "ground_state": {"method": "r²SCAN", "program": "dft", "energy_above_hull_meV_per_atom": 24, "band_gap_eV": 3.36, "magnetic_order": "none"}, "notes_on_the_results": {"notes": ["Spin–orbit coupling doesn't change the gap in r²SCAN on this structure, and so is taken not to change HSE06's."], "on_the_method": {"known_error": "In our tests on 35 oxides of early transition metals to which it gave over 4 eV, HSE06's gap was always wider than the measured one, mostly an edge of absorption, by 1.0 eV on average."}}, "run_times": {"this_property": ["HSE06 single point with band energies (22 atoms, 16 k-points, bands at 8 k-points): 32 s on 16 vCPUs (Intel Xeon).", "r²SCAN+SOC single point with band energies (22 atoms, 30 k-points, with a search for the band edges over many further k-points): 68 s on 16 vCPUs (AMD EPYC).", "Together these used 27 vCPU-minutes.", "Of these, the runs added for a study of the band edges with spin–orbit coupling (methods run: r²SCAN+SOC) used 18 vCPU-minutes.", "A calculation may also rest on runs that weren't added for it."]}}